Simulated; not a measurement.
{"film": "Ir", "face": "Ir(111)", "precursor": "Ir(acac)(CO)2", "co_reactants": ["HI", "H2"], "abbreviations": {"Hacac": "acetylacetone (enol), C5H8O2", "acac": "acetylacetonate, C5H7O2"}, "about": "A calculated cycle of thermal atomic layer deposition (ALD), in growth on one face of the film itself, so it says nothing of nucleation on another material. Its values are calculated, and use a measurement only where they say so. The precursor and the process may never have been tried, and volatility wasn't calculated. * marks an adsorbed species, (g) a gas and (s) a solid. Formulas show which atoms are joined, and no multiple bonds.", "caveat": "In rev-vdW-DF2's tests of this slab with Cl, CO and an adatom, a finer k-mesh than the energies' moved an energy of adsorption by up to 0.02 eV (1.0%), a wider cell (where the site was the same) by 0.05 eV (2.3%), and more held layers by 0.06 eV (2.9%), where the percentages are of those energies' mean size.", "series": ["Thermal ALD on Ir(111) with HI and then H2, in which the metal's precursor changes", "Thermal ALD on Ir(111) from Ir(acac)(CO)2, in which the co-reactant changes", "Thermal ALD from Ir(acac)(CO)2 and HI and then H2, in which the film or its face changes"], "conditions": "Ir(acac)(CO)2 at 10 Pa for 2 s, then HI at 100 Pa for 10 s, then H2 at 100 Pa for 10 s, each followed by 5 s in vacuum.", "method": {"slab": "The slab was cut from the crystal at rev-vdW-DF2's lattice (a = 3.859 Å), and is 11.1 Å thick, with its lowest 67% of atoms held.", "dft": "Plane-wave PAW DFT in our DFT code. Each adsorbed fragment and each step was calculated alone on a slab about 11 to 14 Å wide. Learned potentials proposed poses and paths, and rev-vdW-DF2 gave the structures and the adsorbates' harmonic vibrations. r²SCAN+rVV10, optB88-vdW and RPBE are single points on those. optB88-vdW is close kin to rev-vdW-DF2, so their agreement shows little. RPBE has no dispersion, and can leave a molecule unbound on those structures, which acts as a false barrier to its landing, so its kinetics means little for bulky precursors.", "network": "The steps were listed by rule: the loss of each ligand, the scissions of small fragments, chosen transfers of H and of ligands, and the ways to volatile products. A step outside that list may be faster. A metal complex or silane that any of our cycles doses is taken only in the pose in which it lands, even where a step makes it on the face. Some have a form that is lower by 0.2 to about 2 eV, so such a step can be far too slow. A larger ligand breaks down only by the one or two routes that a rough search with the learned potential PET-MAD found easiest, and takes H in one order. That choice matters: for one Ru precursor, adding other cycles' carbon fragments cut the growth 7 to 600 times, and the precursor's own deposition thousands of times.", "rates": "Harmonic transition-state theory, on the adsorbates' own modes less a saddle's lowest, with those under 50 cm⁻¹ raised to that, and ideal gases with their full entropy. There's no tunnelling, and equivalent paths count once. Diffusion and a molecule's landing in its adsorbed state are assumed to have no barrier. An atom joins or leaves a solid, with no barrier, as a bare adatom. On a flat face a lone one usually lies well above the solid, so the last ligand may leave more easily at a real step or island. A metal atom can also do so with one of the face's O, as at a kink, and in a further run with one halogen. Either can give etching, which may or may not be real. Where DFT's layers of a compound film's own elements, or of Al or Zn, gather into islands, atoms also pass straight between those and the solids, which can speed etching as well as growth, though a step's values are a lone adatom's. Other atoms first have to leave theirs.", "simulation": "Our own mean-field rate equations, with 15 sites a nm² and nothing fitted to measurements, ran from the clean face for up to 100 cycles. Residues can go on building up for thousands, so even a growth that isn't marked as still changing may later fall, or stop. By-products never return, one with a metal, Si or B but no C or H leaves no faster than its vapour pressure in that functional allows (where it isn't also a reactant, and the calculated solids and 100 Pa of O2 can make it up; RPBE's is often many powers of ten above the others', and can give false etching), and the face keeps its structure. In a cycle, residues stay on top and block the face, and a solid that their chemical potentials favour is only noted. The precursor was also run by itself, on the steps that all its cycles on this face share, and once more with its metal's carbides, nitrides, oxides and phosphides free to grow and one atomic layer of the film within reach. Any carbon of its own can also become graphite, with no barrier, in a third such run, and in no other. In those three its own O, and its N except on a nitride, are crowded as its other fragments are. No other solid has a surface of its own, so the model can miss the growth of an oxide that ends a real window. The cycles ended sooner only where they repeated exactly, or were very slow to integrate. Any others are marked as still changing if their deposit varied by over 5% plus 0.005 atoms a nm² in the last 30, unless they swing. A swing's mean can depend on the time steps. Bare foreign adatoms that are under 1e-20 a site name no solid, unless the face also holds islands of them, or bare carbon chains.", "crowding": "A fragment's binding weakens as in DFT's layers of it, or of one with the same two or more atoms other than H, and steeply beyond the densest, which a small cell can make too sharp for a large ligand. Any other, and NH3, is raised by the layer's spreading pressure times its van der Waals footprint, and if it's volatile by at most its binding. Any attraction in DFT's layers is left out, unless single atoms gather into islands. A gas with a calculated vapour pressure counts as volatile above 1e-4 Pa, a sharp switch that can itself start or stop the growth. Only this cycle's own layers lend their curves, so another cycle on this face may crowd the same fragment differently. A molecule that may lie on top of the layer takes almost no room, so one that evaporates slowly can pile up past a layer. A metal complex's saddle is raised as its reactants are, and any other by the mean of its two sides. There are no hydrogen bonds between unlike species, so NH3 and H2O are hindered too much. In 5678 of our rev-vdW-DF2 calculations of a fragment or a saddle in a layer of another, made after this rule was chosen, the mean rise was 0.52 eV, and 0.80 eV by this rule, whose mean error was 0.50 eV (77% of the rises' mean size). 40% of those layers were of O, CO, Cl or F, and 75% on pure metals. A full layer can jam, since a step's products need their whole size in it, which can give a false lack of growth. Growth can be very sensitive to those sizes: making one residue 7% smaller cut one cycle's a hundredfold, and giving fragments that differ only in H their own sizes, in place of one, moved some onsets by over 200 K, in several functionals alike. The model also assumes that H crowds only H, that bare metal atoms crowd only each other, that a co-reactant's own O, N, halogen, Si, B, Al or Zn species crowd only each other (but for O beside a halide or oxide precursor), and that all the rest crowd each other. In DFT's layers those groups do crowd each other. The assumption stands in for a real layer's defects and for reactions on top of it, so the groups' amounts can add up to more than a real face holds. One further run has a single group. Where a layer was calculated in two cells, and its lone fragment binds more strongly in the wider one than in the narrower, that gain is left out, as is any smaller repulsion."}, "checks_against_measurements": ["This model missed our pass mark against published processes (70% of each outcome right, and temperatures within 50 K, better than guessing their median and 75% in order). So did an earlier version, whose cases guided its changes. It ran at its own doses, on flat faces, and is fitted to no case, but wasn't built blind to any. Growth counted, self-limited or not, at any temperature that the paper tried, unless one foreign solid stayed favoured. The figures are rev-vdW-DF2's. Its new cases are too few for a pass. Of 6 processes that grew the metal, it grew it in 3, but all of those are just old cases with one more dose. In 6 that grew an oxide or a nitride, it grew no metal, but nothing else either. For 7 precursors, its temperatures of decomposition were a mean 219 K from the published ones (42% of the absolute temperature; +162 K with its sign), or 120 K (23%; +40 K) if their carbon can become graphite, against 85 K for guessing their median. Many of the published ones are only upper bounds, and one is disputed. On the old cases, which are no test of the changes, it grew the metal in 19 of the 24 that did (RPBE in 4, and rev-vdW-DF2 in 2 if every adsorbate crowds every other), and wrongly in 3 of the 11 that didn't. It was off by 78 K (16%; +58 K) in 18 lowest reported temperatures of growth, against 47 K for guessing, and by 267 K (50%; +255 K) in 8 of decomposition, or 126 K (24%; +37 K) with graphite, against 86 K. Temperatures outside 50 to 650 °C count as those ends, and without graphite 9 of the 15 precursors didn't decompose below 650 °C. Most of the processes that grew the metal burn the ligands of Ru, Rh or Ir, and none confirms the model's growth from a chloride, or of a silicide or an aluminide.", "Against the tabulated enthalpies of 26 whole reactions of 12 precursors (halides, carbonyls and RuO₄), for each molecule of precursor, the mean absolute error was 1.57 eV (47% of the mean size) in rev-vdW-DF2, 1.59 (47%) in r²SCAN+rVV10, 1.94 (57%) in optB88-vdW and 1.76 (52%) in RPBE. Every one was too far uphill in every method, so the methods' spread doesn't show this error. VASP repeated three of them in all but RPBE, and was a further 0.05 to 0.36 eV uphill (2% to 13% of the error). In rev-vdW-DF2, 93 differences between them of over 0.3 eV (5.1 on average) were 15% off, and 95% had the right sign. So rev-vdW-DF2 missed our pass mark (0.5 eV and 15%). For 3 that burn two precursors' ligands, the mean absolute error was 5.53 eV (8.9% of the mean size) in rev-vdW-DF2, 4.46 (7.1%) in r²SCAN+rVV10, 5.67 (9.1%) in optB88-vdW and 4.88 (7.8%) in RPBE. So rev-vdW-DF2 missed our pass mark (the same).", "Against 15 barriers of small molecules on Ru, Rh, Ir and NiAl, derived from measurements (three are those of functionals that match molecular beams, one of them RPBE), the mean absolute error was 0.41 eV (46% of the mean size) in rev-vdW-DF2, 0.50 (55%) in r²SCAN+rVV10, 0.35 (39%) in optB88-vdW and 0.16 (18%) in RPBE. On average rev-vdW-DF2 put the 7 from the gas 0.56 eV (77%) too low, the 5 splittings on the surface 0.29 eV (31%) too low and the 3 recombinations 0.28 eV (22%) too high. In rev-vdW-DF2, 29 differences between them of over 0.2 eV (0.87 on average) were 58% off, and 86% had the right sign. So rev-vdW-DF2 missed our pass mark (0.2 eV and 25%, with differences under 50% off and 85% right in sign). RPBE met it. Trends between faces are barely tested. No measured case had a halogen, a precursor or a large ligand, or was on Mo or a silicide.", "Against 9 binding energies of H, O and small molecules on Ru, Rh and Ir, derived from measurements, the mean absolute error was 0.33 eV (29% of the mean size) in rev-vdW-DF2, 0.49 (43%) in r²SCAN+rVV10, 0.33 (29%) in optB88-vdW and 0.29 (25%) in RPBE. In rev-vdW-DF2, all of them were too strong. RPBE's error is mostly that of NH₃ and two alkanes, which it binds too weakly or not at all. In rev-vdW-DF2, 7 differences between them of over 0.2 eV (0.61 on average) were 25% off, and 100% had the right sign. So rev-vdW-DF2 missed our pass mark (0.2 eV and 25%, with differences under 50% off and 85% right in sign). Trends between faces are barely tested. No measured case had a halogen, a precursor or a large ligand, or was on Mo or a compound."], "this_network": {"fragments": 58, "steps": {"with a saddle": 82, "with an estimated top": 3, "dropped, since a fragment of theirs falls apart by itself": 3}, "layers": 12}, "how_steps_are_given": "Each functional's list is the reaction energy and the barrier (electronic, in eV), and log10 of the rate constant per second at 200, 300 and 400 °C. All are for the bare face, and count from reactants that lie apart, so crowding changes them. A rate is the constant times each reactant's coverage, and a landing's is for one site at its dose's pressure. The bonds and the prefactor are rev-vdW-DF2's, and the prefactor goes with the electronic barrier at 300 °C. The lists of fastest steps rank only scissions, chosen transfers and desorption, and not additions or most other reverse steps, which may be faster.", "cycle": {"simulation": "rev-vdW-DF2's at 225 °C", "outcome": "self-limited growth, with solid C favoured", "its last cycle's balance for each Ir atom, to two figures, without traces but with side reactions, which an endless supply of gas can make huge": "Ir(acac)(CO)2(g) + 59000 HI(g) → Ir(s) + 0.42 C2H4(g) + 4 CO(g) + 30000 H2(g) + 30000 I2(g) + 2.2 CH4(g)", "doubt": "For its gases to leave at 225 °C, the model's crowding has to weaken their binding: I2's by at least 2.3 eV. On a real face they may stay, or react in another way.", "route": "One closed route along that cycle's net flows, for one unit of Ir. Others run beside it, so its net reaction needn't be the balance. On balance this route takes up no HI.", "net": {"reaction": "Ir(acac)(CO)2(g) + 5/2 H2(g) → Ir(s) + 4 CO(g) + 3 CH4(g)", "electronic energy, and free energy at 200, 300 and 400 °C with each gas at 1 bar, in eV": {"rev-vdW-DF2": [1.27, -1.39, -1.94, -2.48], "r²SCAN+rVV10": [1.28, -1.38, -1.93, -2.47], "optB88-vdW": [1.21, -1.44, -2.0, -2.54], "RPBE": [0.5, -2.16, -2.71, -3.25]}, "agreement": "The functionals agree on the sign at 300 °C, where they differ by up to 0.78 eV, or 36% of its mean size.", "by_other_methods": {"about": "Enthalpy at 298 K, partly from measurement. The gases and the solid's free atoms are in each method, in Gaussians, with rev-vdW-DF2's vibrations. The atoms condense by their elements' measured enthalpies of sublimation (CRC Handbook, 2000), and a compound forms from its elements in rev-vdW-DF2. It has no spin–orbit coupling, whose lowering of a heavy atom would put deposition further downhill. No rate or simulation uses it. Against the tabulated enthalpies of 12 reductions of gaseous halides and oxides by H₂, the mean absolute error was 0.46 eV (20% of the mean size) in ωB97M-V, 0.55 (23%) in ωB97M(2) and 0.35 (15%) in CCSD(T). So ωB97M-V missed our pass mark (0.5 eV and 15%). On the 26 reactions by which the slabs' methods were checked, the mean absolute error was 0.72 eV (21% of the mean size) in ωB97M-V, 0.85 (25%) in ωB97M(2) and 0.32 (9.4%) in CCSD(T). On the 3 that burn ligands, the mean absolute error was 1.68 eV (2.7% of the mean size) in ωB97M-V, 1.68 (2.7%) in ωB97M(2) and 0.32 (2.1%) in CCSD(T) (on the 1 that gave a value). No scored case had Rh or Ir.", "enthalpy_at_25_°C_eV": {"CCSD(T)": 0.03, "ωB97M-V": -0.17, "ωB97M(2)": 0.53}}}, "doses": [{"dose": "Ir(acac)(CO)2", "sum": "Ir(acac)(CO)2(g) → Ir(s) + CH3C(C)O* + 3 CO(g) + 3/2 H2(g) + CH*", "steps": [{"step": "Ir(acac)(CO)2(g) → Ir(acac)(CO)2*", "rev-vdW-DF2": [-2.99, 0.0, 3.6, 3.6, 3.6], "r²SCAN+rVV10": [-3.57, 0.0, 3.6, 3.6, 3.6], "optB88-vdW": [-3.0, 0.0, 3.6, 3.6, 3.6], "RPBE": [-0.96, 0.0, 3.6, 3.6, 3.6]}, {"step": "Ir(acac)(CO)2* → Ir(acac)(CO)* + CO*", "rev-vdW-DF2": [-0.07, 0.42, 7.6, 8.3, 8.8], "r²SCAN+rVV10": [-0.07, 0.35, 8.3, 8.9, 9.4], "optB88-vdW": [-0.08, 0.45, 7.3, 8.1, 8.6], "RPBE": [-0.33, 0.79, 3.7, 5.1, 6.1], "bonds_at_the_saddle": "Ir–C 2.91 Å", "log10_prefactor": 12.0}, {"step": "Ir(acac)(CO)* → Ir(CO)* + acac*", "rev-vdW-DF2": [0.37, 0.75, 4.7, 6.1, 7.0], "r²SCAN+rVV10": [0.31, 0.64, 6.0, 7.1, 7.8], "optB88-vdW": [0.47, 0.78, 4.4, 5.8, 6.8], "RPBE": [0.86, 1.25, -0.5, 1.7, 3.3], "bonds_at_the_saddle": "Ir–O 2.97 Å", "log10_prefactor": 12.7}, {"step": "acac* → CH3C(O)CC(CH3)O* + H*", "rev-vdW-DF2": [-0.39, 0.5, 9.4, 10.2, 10.7], "r²SCAN+rVV10": [-0.48, 0.52, 9.2, 10.0, 10.5], "optB88-vdW": [-0.36, 0.51, 9.2, 10.0, 10.6], "RPBE": [-0.46, 0.32, 11.2, 11.7, 12.0], "bonds_at_the_saddle": "C–H 1.48 Å", "log10_prefactor": 14.5}, {"step": "CH3C(O)CC(CH3)O* → CH3C(C)O* + CH3CO*", "rev-vdW-DF2": [-0.19, 0.73, 5.0, 6.3, 7.1], "r²SCAN+rVV10": [-0.17, 0.74, 4.9, 6.2, 7.1], "optB88-vdW": [-0.17, 0.83, 4.0, 5.4, 6.4], "RPBE": [-0.48, 0.88, 3.5, 5.0, 6.0], "bonds_at_the_saddle": "C–C 1.90 Å", "log10_prefactor": 12.7}, {"step": "CH3CO* → CH2CO* + H*", "rev-vdW-DF2": [0.23, 0.95, 3.2, 4.7, 5.8], "r²SCAN+rVV10": [0.11, 0.88, 3.9, 5.4, 6.4], "optB88-vdW": [0.33, 1.08, 1.8, 3.5, 4.8], "RPBE": [0.49, 1.19, 0.6, 2.6, 4.0], "bonds_at_the_saddle": "C–H 1.48 Å", "log10_prefactor": 13.1}, {"step": "CH2CO* → CHCO* + H*", "rev-vdW-DF2": [-0.23, 0.38, 10.8, 11.3, 11.7], "r²SCAN+rVV10": [-0.17, 0.45, 10.1, 10.7, 11.2], "optB88-vdW": [-0.22, 0.42, 10.3, 10.9, 11.4], "RPBE": [-0.35, 0.26, 12.1, 12.4, 12.6], "bonds_at_the_saddle": "C–H 1.43 Å", "log10_prefactor": 14.7}, {"step": "CHCO* → CO* + CH*", "rev-vdW-DF2": [-1.31, 0.41, 9.4, 10.1, 10.6], "r²SCAN+rVV10": [-1.49, 0.37, 9.9, 10.5, 10.9], "optB88-vdW": [-1.3, 0.44, 9.2, 9.9, 10.4], "RPBE": [-1.37, 0.39, 9.6, 10.3, 10.8], "bonds_at_the_saddle": "C–C 1.66 Å", "log10_prefactor": 13.7}, {"step": "Ir(CO)* → Ir* + CO*", "rev-vdW-DF2": [0.11, 0.48, 7.4, 8.2, 8.8], "r²SCAN+rVV10": [0.08, 0.45, 7.6, 8.4, 9.0], "optB88-vdW": [0.12, 0.52, 6.9, 7.9, 8.5], "RPBE": [0.26, 0.73, 4.7, 6.0, 7.0], "bonds_at_the_saddle": "Ir–C 2.27 Å", "log10_prefactor": 12.4}, {"step": "CO* → CO(g)", "times": "3", "rev-vdW-DF2": [2.18, 2.18, -6.5, -2.7, 0.0], "r²SCAN+rVV10": [2.43, 2.43, -9.2, -4.8, -1.8], "optB88-vdW": [2.13, 2.13, -6.0, -2.3, 0.4], "RPBE": [1.8, 1.8, -2.5, 0.7, 2.9], "log10_prefactor": 16.5}, {"step": "2 H* → H2*", "times": "3/2", "rev-vdW-DF2": [0.96, 1.01, 4.0, 6.0, 7.3], "r²SCAN+rVV10": [1.18, 1.19, 2.2, 4.4, 6.0], "optB88-vdW": [0.88, 0.95, 4.7, 6.5, 7.8], "RPBE": [0.77, 0.93, 4.9, 6.7, 7.9], "bonds_at_the_saddle": "H–H 0.76 Å", "log10_prefactor": 14.9}, {"step": "H2* → H2(g)", "times": "3/2", "rev-vdW-DF2": [0.05, 0.05, 11.1, 11.0, 11.0], "r²SCAN+rVV10": [0.06, 0.06, 11.0, 10.9, 10.9], "optB88-vdW": [0.06, 0.06, 11.0, 10.9, 10.9], "RPBE": [-0.02, 0.0, 11.8, 11.6, 11.5], "log10_prefactor": 11.4}, {"step": "Ir* → Ir(s)", "reaction_energy_eV": {"rev-vdW-DF2": -1.83, "r²SCAN+rVV10": -1.93, "optB88-vdW": -1.73, "RPBE": -1.72}}]}, {"dose": "HI", "sum": "CH3C(C)O* → CO(g) + 1/2 H2(g) + 2 CH*", "steps": [{"step": "CH3C(C)O* → CH3CO* + C*", "rev-vdW-DF2": [-0.16, 0.63, 5.1, 6.3, 7.0], "r²SCAN+rVV10": [-0.36, 0.52, 6.3, 7.2, 7.8], "optB88-vdW": [-0.11, 0.71, 4.3, 5.6, 6.5], "RPBE": [0.12, 0.95, 1.7, 3.4, 4.6], "bonds_at_the_saddle": "C–C 1.96 Å", "log10_prefactor": 11.8}, {"step": "CH3CO* → CH2CO* + H*", "values": "as above"}, {"step": "CH2CO* → CHCO* + H*", "values": "as above"}, {"step": "CHCO* → CO* + CH*", "values": "as above"}, {"step": "CO* → CO(g)", "values": "as above"}, {"step": "C* + H* → CH*", "rev-vdW-DF2": [-0.47, 0.63, 6.5, 7.6, 8.4], "r²SCAN+rVV10": [-0.37, 0.68, 6.0, 7.2, 8.1], "optB88-vdW": [-0.5, 0.66, 6.2, 7.3, 8.2], "RPBE": [-0.54, 0.62, 6.6, 7.7, 8.5], "bonds_at_the_saddle": "C–H 1.53 Å", "log10_prefactor": 13.2}, {"step": "2 H* → H2*", "times": "1/2", "values": "as above"}, {"step": "H2* → H2(g)", "times": "1/2", "values": "as above"}]}, {"dose": "H2", "sum": "9/2 H2(g) + 3 CH* → 3 CH4(g)", "steps": [{"step": "H2(g) → H2*", "times": "9/2", "rev-vdW-DF2": [-0.05, 0.0, 5.8, 5.7, 5.7], "r²SCAN+rVV10": [-0.06, 0.0, 5.8, 5.7, 5.7], "optB88-vdW": [-0.06, 0.0, 5.8, 5.7, 5.7], "RPBE": [0.02, 0.02, 5.8, 5.7, 5.7]}, {"step": "H2* → 2 H*", "times": "9/2", "rev-vdW-DF2": [-0.96, 0.06, 10.7, 10.8, 10.9], "r²SCAN+rVV10": [-1.18, 0.0, 11.3, 11.3, 11.3], "optB88-vdW": [-0.88, 0.07, 10.6, 10.7, 10.8], "RPBE": [-0.77, 0.16, 9.6, 9.9, 10.1], "bonds_at_the_saddle": "H–H 0.76 Å", "log10_prefactor": 11.3}, {"step": "CH* + H* → CH2*", "times": "3", "rev-vdW-DF2": [0.74, 0.82, 3.5, 5.1, 6.3], "r²SCAN+rVV10": [0.85, 0.91, 2.5, 4.3, 5.6], "optB88-vdW": [0.67, 0.78, 3.9, 5.5, 6.5], "RPBE": [0.67, 0.77, 4.0, 5.5, 6.6], "bonds_at_the_saddle": "C–H 1.13 Å", "log10_prefactor": 12.3}, {"step": "CH2* + H* → CH3*", "times": "3", "rev-vdW-DF2": [0.09, 0.4, 8.4, 9.2, 9.7], "r²SCAN+rVV10": [0.17, 0.41, 8.4, 9.1, 9.7], "optB88-vdW": [0.0, 0.43, 8.1, 8.9, 9.5], "RPBE": [-0.06, 0.39, 8.6, 9.3, 9.8], "bonds_at_the_saddle": "C–H 1.51 Å", "log10_prefactor": 12.7}, {"step": "CH3* + H* → CH4*", "times": "3", "rev-vdW-DF2": [0.13, 0.71, 5.5, 6.8, 7.7], "r²SCAN+rVV10": [0.25, 0.75, 5.1, 6.5, 7.4], "optB88-vdW": [0.08, 0.77, 4.9, 6.3, 7.3], "RPBE": [-0.22, 0.69, 5.7, 7.0, 7.9], "bonds_at_the_saddle": "C–H 1.51 Å", "log10_prefactor": 13.0}, {"step": "CH4* → CH4(g)", "times": "3", "rev-vdW-DF2": [0.14, 0.14, 11.4, 11.5, 11.5], "r²SCAN+rVV10": [0.19, 0.19, 10.9, 11.0, 11.1], "optB88-vdW": [0.18, 0.18, 11.0, 11.1, 11.2], "RPBE": [-0.09, 0.0, 13.0, 13.1, 13.1], "log10_prefactor": 12.7}]}]}, "competing_reactions": {"fastest_steps_of_each_reactant_and_ligand": {"Ir(acac)(CO)2*": [{"step": "Ir(acac)(CO)2* → Ir(acac)(CO)* + CO*", "values": "as above"}, {"step": "Ir(acac)(CO)2* → Ir(CH3C(O)CC(CH3)O)(CO)2* + H*", "rev-vdW-DF2": [-0.22, 1.02, 3.0, 4.6, 5.7], "r²SCAN+rVV10": [-0.32, 0.99, 3.4, 4.9, 6.0], "optB88-vdW": [-0.03, 1.22, 0.9, 2.8, 4.2], "RPBE": [0.31, 1.53, -2.5, 0.1, 1.9], "bonds_at_the_saddle": "C–H 1.48 Å", "log10_prefactor": 13.6}, {"step": "Ir(acac)(CO)2* → Ir(CO)2* + acac*", "note": "Its top is the highest of several saddles.", "rev-vdW-DF2": [0.35, 1.16, 0.5, 2.6, 4.1], "r²SCAN+rVV10": [0.35, 1.17, 0.5, 2.6, 4.0], "optB88-vdW": [0.43, 1.21, 0.0, 2.2, 3.7], "RPBE": [0.48, 1.47, -2.7, -0.1, 1.8], "bonds_at_the_saddle": "Ir–O 2.51 Å", "log10_prefactor": 12.8}, {"step": "Ir(acac)(CO)2* → Ir(acac)(CO)2(g)", "rev-vdW-DF2": [2.99, 2.99, -12.9, -7.4, -3.6], "r²SCAN+rVV10": [3.57, 3.57, -19.0, -12.5, -7.9], "optB88-vdW": [3.0, 3.0, -13.0, -7.5, -3.7], "RPBE": [0.96, 0.96, 8.7, 10.4, 11.5], "log10_prefactor": 18.9}], "HI*": [{"step": "HI* → H* + I*, with no saddle by assumption", "note": "Many starts of HI* fell apart as they relaxed on the learned potential PET-MAD, so the simulation lets it split and rejoin with no saddle, beside any path that has one. DFT didn't test that.", "reaction_energy_eV": {"rev-vdW-DF2": -1.79, "r²SCAN+rVV10": -2.01, "optB88-vdW": -1.71, "RPBE": -1.63}}, {"step": "HI* → HI(g)", "rev-vdW-DF2": [0.71, 0.71, 7.5, 8.7, 9.5], "r²SCAN+rVV10": [0.86, 0.86, 5.9, 7.3, 8.3], "optB88-vdW": [0.7, 0.7, 7.6, 8.8, 9.5], "RPBE": [0.08, 0.08, 13.0, 13.1, 13.1], "log10_prefactor": 14.9}, {"step": "acac* + HI* → Hacac* + I*", "note": "Its top isn't a converged saddle, but is held where a learned potential's was.", "rev-vdW-DF2": [-1.68, 0.65, 5.9, 7.1, 7.9], "r²SCAN+rVV10": [-1.89, 0.71, 5.3, 6.6, 7.5], "optB88-vdW": [-1.6, 0.61, 6.4, 7.5, 8.2], "RPBE": [-1.48, 0.7, 5.5, 6.7, 7.6], "log10_prefactor": 12.8}], "H2*": [{"step": "H2* → H2(g)", "values": "as above"}, {"step": "H2* → 2 H*", "values": "as above"}], "acac*": [{"step": "acac* → CH3C(O)CC(CH3)O* + H*", "values": "as above"}, {"step": "acac* → CH3C(CH)O* + CH3CO*", "rev-vdW-DF2": [-0.71, 0.39, 9.1, 9.8, 10.3], "r²SCAN+rVV10": [-0.8, 0.41, 9.0, 9.7, 10.2], "optB88-vdW": [-0.7, 0.37, 9.3, 10.0, 10.4], "RPBE": [-0.94, 0.36, 9.5, 10.1, 10.6], "bonds_at_the_saddle": "C–C 2.10 Å", "log10_prefactor": 13.2}, {"step": "acac* + HI* → Hacac* + I*", "values": "as above"}], "CO*": [{"step": "CO* → CO(g)", "values": "as above"}, {"step": "CO* → C* + O*", "rev-vdW-DF2": [1.25, 3.12, -20.5, -14.8, -10.8], "r²SCAN+rVV10": [1.18, 3.24, -21.8, -15.9, -11.8], "optB88-vdW": [1.36, 3.23, -21.7, -15.8, -11.7], "RPBE": [1.66, 3.49, -24.5, -18.1, -13.6], "bonds_at_the_saddle": "C–O 1.82 Å", "log10_prefactor": 12.6}]}, "the_precursor_alone": {"about": "One dose and purge of the precursor on the clean face at 400 °C, in rev-vdW-DF2's simulation.", "gases_given_off_less_taken_up_per_nm2": {"CO(g)": 46, "H2(g)": 26, "C2H2(g)": 14, "Ir(acac)(CO)2(g)": -12, "CH2CO(g)": 0.66}, "left_on_each_nm2": {"C*": 3.1, "CH*": 1.4, "C2*": 0.85, "CHC*": 0.3}, "one_of_its_routes": "Ir(acac)(CO)2(g) → Ir(s) + 3/2 C2H2(g) + 4 CO(g) + 2 H2(g)", "steps": [{"step": "Ir(acac)(CO)2(g) → Ir(acac)(CO)2*", "values": "as above"}, {"step": "Ir(acac)(CO)2* → Ir(acac)(CO)* + CO*", "values": "as above"}, {"step": "Ir(acac)(CO)* → Ir(acac)* + CO*", "rev-vdW-DF2": [-0.04, 0.33, 8.7, 9.2, 9.6], "r²SCAN+rVV10": [-0.18, 0.22, 9.8, 10.1, 10.4], "optB88-vdW": [0.06, 0.34, 8.5, 9.1, 9.5], "RPBE": [0.39, 0.83, 3.3, 4.8, 5.9], "bonds_at_the_saddle": "Ir–C 2.63 Å", "log10_prefactor": 12.1}, {"step": "Ir(acac)* → Ir(CH3C(O)CC(CH3)O)* + H*", "rev-vdW-DF2": [-0.18, 0.9, 5.1, 6.5, 7.6], "r²SCAN+rVV10": [-0.25, 0.91, 4.9, 6.4, 7.5], "optB88-vdW": [-0.1, 0.95, 4.4, 6.0, 7.2], "RPBE": [0.08, 1.09, 3.0, 4.9, 6.1], "bonds_at_the_saddle": "C–H 1.50 Å", "log10_prefactor": 14.4}, {"step": "Ir(CH3C(O)CC(CH3)O)* → Ir* + CH3C(O)CC(CH3)O*", "rev-vdW-DF2": [0.32, 0.93, 3.7, 5.5, 6.7], "r²SCAN+rVV10": [0.33, 0.97, 3.3, 5.1, 6.4], "optB88-vdW": [0.27, 0.83, 4.8, 6.3, 7.4], "RPBE": [0.18, 0.78, 5.3, 6.7, 7.8], "bonds_at_the_saddle": "Ir–O 2.68 Å", "log10_prefactor": 13.6}, {"step": "CH3C(O)CC(CH3)O* → CH3C(C)O* + CH3CO*", "values": "as above"}, {"step": "CH3C(C)O* → CH3CO* + C*", "values": "as above"}, {"step": "CH3CO* → CH2CO* + H*", "times": "2", "values": "as above"}, {"step": "CH2CO* → CHCO* + H*", "times": "2", "values": "as above"}, {"step": "CHCO* → CO* + CH*", "times": "2", "values": "as above"}, {"step": "CO* → CO(g)", "times": "4", "values": "as above"}, {"step": "C* + H* → CH*", "values": "as above"}, {"step": "2 CH* → C2H2*", "times": "3/2", "rev-vdW-DF2": [0.63, 1.26, -0.6, 1.8, 3.5], "r²SCAN+rVV10": [0.71, 1.31, -1.2, 1.3, 3.0], "optB88-vdW": [0.56, 1.23, -0.3, 2.0, 3.6], "RPBE": [0.58, 1.23, -0.3, 2.0, 3.6], "bonds_at_the_saddle": "C–C 2.33 Å", "log10_prefactor": 12.9}, {"step": "C2H2* → C2H2(g)", "times": "3/2", "rev-vdW-DF2": [3.06, 3.06, -14.7, -9.2, -5.3], "r²SCAN+rVV10": [3.38, 3.38, -18.1, -12.0, -7.7], "optB88-vdW": [2.89, 2.89, -13.0, -7.7, -4.0], "RPBE": [2.31, 2.31, -6.8, -2.6, 0.3], "log10_prefactor": 17.7}, {"step": "2 H* → H2*", "times": "2", "values": "as above"}, {"step": "H2* → H2(g)", "times": "2", "values": "as above"}, {"step": "Ir* → Ir(s)", "values": "as above"}]}, "by_thermodynamics": {"about": "Each reactant's most favourable overall reaction by itself or with the film, whatever its rate, among the calculated solids and this network's gases, by rev-vdW-DF2's free energy at 300 °C.", "Ir(acac)(CO)2": {"reaction": "Ir(acac)(CO)2(g) → Ir(s) + 13/4 C(s) + 2 CO2(g) + 7/4 CH4(g)", "electronic energy, and free energy at 200, 300 and 400 °C with each gas at 1 bar, in eV": {"rev-vdW-DF2": [-2.57, -4.21, -4.52, -4.82], "r²SCAN+rVV10": [-2.59, -4.23, -4.54, -4.84], "optB88-vdW": [-2.44, -4.08, -4.39, -4.69], "RPBE": [-2.17, -3.81, -4.12, -4.43]}, "agreement": "The functionals agree on the sign at 300 °C, where they differ by up to 0.42 eV, or 10% of its mean size."}, "HI": "none", "H2": "none"}, "decomposition_in_the_gas": {"method": "Single points in Gaussian bases in our DFT code, on PBE0-D3(BJ) structures, for the single steps that a search with the learned potential OrbMol-v2 found likeliest. Saddles have transition-state theory's rates, and bonds that break without one a ceiling, from rejoining at every collision. The rates are for 10 Pa of the vapour in 100 Pa of N2, and are forward ones alone, so less is lost where the products rejoin. Surfaces, chains and routes of several steps aren't counted, and can be far faster. Against 5 measured rates of silanes' and aluminium alkyls' eliminations at high pressure, the rates were off by a mean factor of 18.1 in ωB97M-V, 19.8 in PBE0-D3(BJ) and 86.0 in r²SCAN-D4. As free-energy barriers, in ωB97M-V, 8 differences between them of over 0.2 eV (0.68 on average) were 29% off, and 100% had the right sign. So ωB97M-V missed our pass mark (tenfold, with differences under 50% off and 85% right in sign). No transition metal's rate was checked, nor the slowing at low pressure. These rates aren't in the simulation.", "Ir(acac)(CO)2": {"fastest_at_400_°C": "Ir(acac)(CO)2 → Ir(acac)(CO) + CO", "log10 of a ceiling on the calculated channels' forward rate per second at 200, 300 and 400 °C": {"ωB97M-V": [-11.7, -6.4, -2.7], "PBE0-D3(BJ)": [-14.8, -9.0, -5.0], "r²SCAN-D4": [-15.8, -9.8, -5.7], "ωB97M(2)": [-13.8, -8.1, -4.2], "CCSD(T)": [-12.9, -7.4, -3.6]}}, "HI": {"fastest_at_400_°C": "HI → H + I", "log10 of a ceiling on the calculated channels' forward rate per second at 200, 300 and 400 °C": {"ωB97M-V": [-24.1, -18.8, -15.0], "PBE0-D3(BJ)": [-24.3, -18.9, -15.1], "r²SCAN-D4": [-24.6, -19.2, -15.3], "ωB97M(2)": [-24.9, -19.4, -15.6], "CCSD(T)": [-25.1, -19.6, -15.7]}}, "H2": {"fastest_at_400_°C": "H2 → 2 H", "log10 of a ceiling on the calculated channels' forward rate per second at 200, 300 and 400 °C": {"ωB97M-V": [-39.8, -31.6, -25.8], "PBE0-D3(BJ)": [-38.0, -30.1, -24.5], "r²SCAN-D4": [-39.4, -31.3, -25.6], "ωB97M(2)": [-39.8, -31.6, -25.8], "CCSD(T)": [-40.2, -31.9, -26.1]}}}}, "simulated_growth": {"about": "Simulated every 25 °C. Growth is the metal's atoms a nm² in the last cycle, and counts from 0.15. It's unlimited, as in chemical vapour deposition, if it's over 30 or if a dose of the precursor by itself still deposits over a quarter as much after 200 to 1,900 s of it, on the shared steps, which lack any traps or routes that this cycle's add. That deposit may then still be changing, by tenfold or more. What one reactant deposits otherwise is named at about that share, and etching is a net loss of the metal. Such rates assume an endless supply of gas. Self-limited growth needn't be saturated, since the cycle may clear the residues that stop a reactant by itself. A window is where growth is self-limited, the metal's share of the deposit is within 9 at.% of the film's, the precursor doesn't go on depositing with its residues, and no foreign solid is named. One is named only if it's favoured at the end of every dose (in unlimited growth, of the precursor's), among the elements and the incomplete set of compounds, nearly all binary, that were calculated. The face also has to hold over one atom a nm² of each of its foreign elements, even if only in whole ligands, so a solid may be favoured within a window too. Of several, the one that gains most for each of its atoms is named, though another may be more stable. All four functionals put every checked deposition from a halide, a carbonyl or RuO4 too far uphill, by about half of its enthalpy's mean size, so a lack of growth, or etching, may be false even where they agree.", "doubt": "The precursor's carbon has no sink in the model's main runs, so any that stays shuts the face, and limits the growth by assumption. A lack of deposition by the precursor alone, or a window's upper end, is therefore no sign that it's stable. In the other limit, if its carbon can also become graphite with no barrier, which may be too easy, the precursor alone first goes on depositing at 175 °C in rev-vdW-DF2. Only bare C atoms and chains become graphite, so any other fragments can jam the face, and delay that by over 100 K. Whether rev-vdW-DF2 has a window rests on which adsorbates are assumed to crowd each other.", "rev-vdW-DF2": {"outcomes": {"50 to 100 °C": "no growth of Ir, with solid C favoured", "125 °C": "no growth of Ir", "150 to 300 °C": "self-limited growth, with solid C favoured", "325 to 650 °C": "unlimited growth, with solid C favoured"}, "°C": [100, 150, 200, 250, 300, 350, 400], "Ir in a cycle": [0.0083, 0.22, 1.4, 2.4, 2.8, 4.2, 11], "Ir from the precursor alone, with no sink for its carbon": [0, 0.015, 0, 0.018, 0.36, 2.4, 8.9], "Ir from the precursor alone, if its residues can form solids, and its carbon graphite, with no barrier": [0, 0.11, 1.5, 22, 220, 1600, 8200], "C left in broken ligands by its first dose": [6.7, 5.9, 7.4, 13, 13, 8.8, 6.8], "at_125_°C_where_the_cycles_give_no_growth": {"left_on_each_nm2": {"CO*": 8.3, "I*": 6.8}, "most_limiting_step": "CO* → CO(g), in the dose and purge of HI. Its barrier on the bare face is 2.18 eV. Made ten times faster both ways, it raises the growth a few cycles later from 0.063 to 0.19, the most of 17 tried that pile up no residue. Over the last 20 of 200 more cycles the mean growth is 0.19 with that haste, and 0.063 without."}}, "r²SCAN+rVV10": {"outcomes": {"50 to 75 °C": "no growth of Ir", "100 °C": "no growth of Ir, with solid C favoured", "125 to 150 °C": "no growth of Ir", "175 to 350 °C": "self-limited growth", "375 to 650 °C": "unlimited growth, with solid C favoured"}, "°C": [100, 150, 200, 250, 300, 350, 400], "Ir in a cycle": [0, 0.056, 0.48, 2.4, 3.1, 3.9, 10], "Ir from the precursor alone, with no sink for its carbon": [0, 0.0058, 0, 0, 0.11, 0.95, 7.5], "Ir from the precursor alone, if its residues can form solids, and its carbon graphite, with no barrier": [0, 0.021, 0.37, 4.4, 47, 370, 2200], "C left in broken ligands by its first dose": [7.5, 6.3, 5.0, 8.2, 10, 9.7, 8.7], "at_150_°C_where_the_cycles_give_no_growth": {"left_on_each_nm2": {"CO*": 9.3, "I*": 6.8, "H*": 0.61}, "most_limiting_step": "CO* → CO(g), in the dose and purge of HI. Its barrier on the bare face is 2.43 eV. Made ten times faster both ways, it raises the growth a few cycles later from 0.056 to 0.16, the most of 18 tried that pile up no residue. Over the last 20 of 200 more cycles the mean growth is 0.16 with that haste, and 0.056 without."}}, "optB88-vdW": {"outcomes": {"50 to 125 °C": "no growth of Ir, with solid C favoured", "150 to 325 °C": "self-limited growth, with solid C favoured", "350 to 650 °C": "unlimited growth, with solid C favoured"}, "°C": [100, 150, 200, 250, 300, 350, 400], "Ir in a cycle": [0, 0.2, 1.6, 2.6, 3.0, 3.7, 9.0], "Ir from the precursor alone, with no sink for its carbon": [0, 0.008, 0, 0.0073, 0.21, 1.9, 8.3], "Ir from the precursor alone, if its residues can form solids, and its carbon graphite, with no barrier": [0, 0.12, 2.1, 33, 340, 2400, 12000], "C left in broken ligands by its first dose": [7.3, 6.3, 11, 16, 16, 12, 5.7], "at_125_°C_where_the_cycles_give_no_growth": {"left_on_each_nm2": {"CO*": 7.9, "I*": 6.8}, "most_limiting_step": "CO* → CO(g), in the dose and purge of HI. Its barrier on the bare face is 2.13 eV. Made ten times faster both ways, it raises the growth a few cycles later from 0.056 to 0.15, the most of 24 tried that pile up no residue. Over the last 20 of 200 more cycles the mean growth is 0.16 with that haste, and 0.056 without."}}, "RPBE": {"outcomes": {"50 to 100 °C": "no growth of Ir", "125 °C": "no growth of Ir, with solid C favoured", "150 to 175 °C": "no growth of Ir", "200 to 425 °C": "no growth of Ir, with solid C favoured", "450 to 525 °C": "no growth of Ir", "550 to 650 °C": "self-limited growth"}, "°C": [100, 150, 200, 250, 300, 350, 400], "Ir in a cycle": [0, 0, 0, 0, 0.0084, 0.014, 0.024], "Ir from the precursor alone, with no sink for its carbon": [0, 0, 0, 0, 0, 0, 0], "Ir from the precursor alone, if its residues can form solids, and its carbon graphite, with no barrier": [0, 0.0072, 0.036, 0.32, 0.53, 0.47, 0.38], "C left in broken ligands by its first dose": [0, 0.23, 0.91, 0.76, 0.98, 0.93, 0.73], "at_400_°C_where_the_cycles_give_no_growth": {"left_on_each_nm2": {"C*": 1.1}, "most_limiting_step": "CH3* + H* → CH4*, in the dose and purge of H2. Its barrier on the bare face is 0.69 eV. Made ten times faster both ways, it raises the growth a few cycles later from 0.024 to 0.093, the most of 20 tried that pile up no residue. Over the last 20 of 200 more cycles the mean growth is 0.094 with that haste, and 0.024 without."}}, "rev-vdW-DF2, if every adsorbate crowds every other": {"50 to 150 °C": "no growth of Ir", "175 to 300 °C": "self-limited growth", "325 to 650 °C": "unlimited growth, with solid C favoured"}, "rev-vdW-DF2, if a metal atom can join or leave the film with one halogen, as at a kink": {"50 to 100 °C": "no growth of Ir, with solid C favoured", "125 °C": "no growth of Ir", "150 to 300 °C": "self-limited growth, with solid C favoured", "325 to 650 °C": "unlimited growth, with solid C favoured"}}, "one_simulated_cycle": {"about": "Cycle 5 of rev-vdW-DF2's simulation at 225 °C, on each nm². Only the largest amounts are given.", "doses": [{"dose": "Ir(acac)(CO)2", "gases_given_off_less_taken_up": {"CO(g)": 6.1, "H2(g)": 2.6, "Ir(acac)(CO)2(g)": -2.1}, "left_after_its_purge": {"CH*": 4.8, "I*": 4.6, "CH3C(C)O*": 2.3, "CH2C*": 0.1, "CH3C*": 0.054}}, {"dose": "HI", "gases_given_off_less_taken_up": {"HI(g)": -120000, "H2(g)": 62000, "I2(g)": 62000, "CO(g)": 2.3, "C2H4(g)": 0.81, "CH4(g)": 0.038, "I(g)": 0.029}, "left_after_its_purge": {"CH*": 7.7, "I*": 6.8, "CH2C*": 0.13, "C*": 0.079}}, {"dose": "H2", "gases_given_off_less_taken_up": {"H2(g)": -7.5, "CH4(g)": 4.5, "HI(g)": 2.2, "C2H4(g)": 0.066}, "left_after_its_purge": {"I*": 4.6, "CH*": 2.6, "C*": 0.83}}]}, "simulated_window_up_to_400_°C": {"rev-vdW-DF2": "none", "r²SCAN+rVV10": "175 to 350 °C", "optB88-vdW": "none", "RPBE": "none", "agreement": "The functionals disagree on whether there is one.", "rev-vdW-DF2, if every adsorbate crowds every other": "175 to 300 °C", "rev-vdW-DF2, if a metal atom can join or leave the film with one halogen, as at a kink": "none", "what the precursor's own deposition leaves of each window if its carbon can also become graphite with no barrier": {"r²SCAN+rVV10": "175 °C"}, "self-limited growth, without the window's other conditions": {"rev-vdW-DF2": "150 to 300 °C", "r²SCAN+rVV10": "175 to 350 °C", "optB88-vdW": "150 to 325 °C", "RPBE": "none"}}}